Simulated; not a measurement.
{"formula": "Gd", "space_group": "P6_3/mmc", "property": "the elastic constants, and the bulk, shear and Young's moduli", "method": {"name": "small strains, starting from the crystal as relaxed in revPBE+D3", "program": "our DFT code", "run_in": "revPBE+D3", "as_run": ["Our DFT code strained the relaxed crystal, in revPBE+D3."], "in_general": "The cell is strained slightly along each independent direction, its atoms are relaxed, and the elastic constants are read from the stresses, in the ground state's own method and magnetic order. The moduli are Hill's means for a dense polycrystal at 0 K. They say how a perfect crystal gives at first, and nothing of when it yields or breaks. Our DFT code, VASP or ABINIT gives the forces and stresses, and our own scripts fit the constants to them. Outside our DFT code they also relax the atoms, and they correct VASP's stress for its cutoff."}, "notes": ["Our DFT code strained the relaxed crystal, in revPBE+D3."], "structure": {"cell": {"a": 3.517, "c": 5.637}, "sites": [["Gd", "2c", "1/3", "2/3", 0.25]], "relaxed_in": "revPBE+D3", "starting_structure": "a measured one from the Crystallography Open Database"}, "values": {"bulk_modulus_in_GPa": 37, "shear_modulus_in_GPa": 25, "Young's_modulus_in_GPa": 61}, "notes_on_the_results": {"notes": ["Elastic constants in GPa (atoms relaxed under strains of about 2%, x along a and y in the plane of a and b): C₁₁ = 75.3, C₁₂ = 24.3, C₁₃ = 14.0, C₃₃ = 75.8, C₄₄ = 21.3.", "A polycrystal, by Hill's mean: bulk modulus 36.7 GPa, shear modulus 24.9 GPa, Young's modulus 61.0 GPa, Poisson's ratio 0.22."]}, "run_times": {"this_calculation": ["Our DFT code, revPBE+D3 relaxation in a fixed cell for the elastic constants, 5 runs (2 atoms, 7,935 k-points, spin-polarised): from 29 s (1 step) to 3.0 min (3 steps) on 16 vCPUs, summing to 6.5 min."]}}